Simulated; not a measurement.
{"formula": "Sb2Se2S", "space_group": "R3m", "property": "Seebeck coefficient against doping and temperature", "of": {"carriers": "holes"}, "method": {"name": "Boltzmann equation at a constant relaxation time, on HSE06's bands with spin–orbit coupling, as our own script fitted them to its levels and r²SCAN's", "program": "The DFT code and BoltzTraP2 26.3.1", "known_error": "In our tests on 16 doped crystals with gaps under 1 eV in r²SCAN, it missed 66 measured coefficients by 20 μV/K in the median, and nine in ten by under 70. Our checks add no k-points between the lines that a note describes, so a value can occasionally be off by several times what they show, above all where many bands cross near an edge, as in a supercell."}, "notes": ["The undoped values hang on the gap, and the coefficient above all on the assumption that electrons and holes have the same relaxation time. At 300 K they hold only for a perfect crystal, since a real one's defects can outnumber so few carriers.", "Each mass is that of one parabolic band with as many holes and the same conductivity or Seebeck coefficient. Those are of the holes alone, and count the undoped crystal's own among them.", "The values without an axis are for grains of all orientations side by side.", "While one sign of carrier conducts, the coefficient depends on how the relaxation time changes with energy, and not on its length. The second set of values has scattering in proportion to the density of states, which in doped crystals missed measurements by more, nearly always falling short, and sometimes had the wrong sign.", "Doping only moves the Fermi level in the static crystal's bands, which is crude at 10²¹ per cm³. Phonon drag and polarons are left out, and whether the crystal can be so doped or so heated isn't calculated.", "The remaining notes are on the crystal's structure and ground state.", "Without spin–orbit coupling, a narrow gap in r²SCAN+rVV10 of a compound of Sb, Te, Hg or Tl can be too wide as well as too narrow.", "With spin–orbit coupling a gap in r²SCAN+rVV10 is usually too narrow, so it needn't be nearer the real one than the gap without."], "caution": "The crystal's structure or ground state is in some doubt; see the notes after the results.", "values": {"net_doping_per_cm3": [1e+18, 1e+19, 1e+20, 1e+21], "seebeck_coefficient_microvolt_per_K": {"300 K": [437, 256, 152, 53], "600 K": [589, 423, 249, 98], "900 K": [105, 453, 306, 135]}, "seebeck_coefficient_with_scattering_by_density_of_states_microvolt_per_K": {"300 K": [343, 157, 36, 24], "600 K": [362, 272, 113, 41], "900 K": [-263, 175, 177, 61]}, "seebeck_coefficient_by_axis_microvolt_per_K": {"a": {"300 K": [447, 264, 152, 53], "600 K": [583, 425, 248, 98], "900 K": [28, 440, 306, 134]}, "c": {"300 K": [418, 238, 151, 54], "600 K": [603, 418, 249, 99], "900 K": [454, 486, 307, 135]}}, "conductivity_over_relaxation_time_1e18_per_ohm_m_s": {"300 K": [0.06, 0.6, 6.2, 57], "600 K": [0.062, 0.6, 5.9, 52], "900 K": [0.22, 0.58, 5.3, 46]}, "conductivity_over_relaxation_time_by_axis_1e18_per_ohm_m_s": {"a": {"300 K": [0.061, 0.62, 6.7, 61], "600 K": [0.066, 0.64, 6.4, 56], "900 K": [0.27, 0.63, 5.7, 50]}, "c": {"300 K": [0.058, 0.56, 5.1, 50], "600 K": [0.053, 0.51, 5.0, 45], "900 K": [0.12, 0.48, 4.6, 40]}}, "undoped_seebeck_coefficient_microvolt_per_K": {"300 K": -291, "600 K": -94, "900 K": -38}, "undoped_seebeck_coefficient_with_scattering_by_density_of_states_microvolt_per_K": {"300 K": -688, "600 K": -410, "900 K": -294}, "undoped_seebeck_coefficient_by_axis_microvolt_per_K": {"a": {"300 K": -430, "600 K": -180, "900 K": -108}, "c": {"300 K": null, "600 K": 376, "900 K": 372}}, "undoped_conductivity_over_relaxation_time_1e18_per_ohm_m_s": {"300 K": 2.5e-05, "600 K": 0.018, "900 K": 0.23}, "undoped_conductivity_over_relaxation_time_by_axis_1e18_per_ohm_m_s": {"a": {"300 K": 3e-05, "600 K": 0.022, "900 K": 0.29}, "c": {"300 K": 1.4e-05, "600 K": 0.0082, "900 K": 0.1}}, "undoped_carriers_of_each_sign_per_cm3": {"300 K": 140000000000000.0, "600 K": 1.1e+17, "900 K": 1.6e+18}, "fermi_level_below_the_valence_band_top_eV": {"300 K": [-0.06, 0.01, 0.11, 0.28], "600 K": [-0.19, -0.07, 0.06, 0.26], "900 K": [-0.31, -0.19, 0.0, 0.23]}, "conductivity_mass_in_electron_masses": {"300 K": [0.47, 0.47, 0.46, 0.49], "600 K": [0.47, 0.47, 0.47, 0.54], "900 K": [0.52, 0.52, 0.53, 0.61]}, "seebeck_mass_in_electron_masses": {"300 K": [0.65, 0.71, 1.3, 1.8], "600 K": [1.3, 1.3, 1.6, 1.8], "900 K": [1.6, 1.6, 1.7, 1.7]}, "highest_power_factor_over_relaxation_time_1e10_W_per_m_K2_s": {"300 K": 23, "600 K": 57, "900 K": 86}, "doping_at_that_power_factor_per_cm3": {"300 K": 4e+20, "600 K": 5e+20, "900 K": 7e+20}, "seebeck_coefficient_at_that_power_factor_microvolt_per_K": {"300 K": 98, "600 K": 142, "900 K": 158}, "with_a_coefficient_of_at_least_100_microvolt_per_K": {"highest_power_factor_over_relaxation_time_1e10_W_per_m_K2_s": {"300 K": 23}, "doping_at_that_power_factor_per_cm3": {"300 K": 4e+20}, "seebeck_coefficient_at_that_power_factor_microvolt_per_K": {"300 K": 100}}, "gap_of_these_bands_eV": 0.55}, "structure": {"cell": {"a": 3.983, "c": 28.615}, "sites": [["Sb", "3a", 0, 0, 0], ["Sb", "3a", 0, 0, 0.2004], ["Se", "3a", 0, 0, 0.388], ["Se", "3a", 0, 0, 0.5997], ["S", "3a", 0, 0, 0.8189]], "relaxed_in": "r²SCAN+rVV10", "starting_structure": "a calculated one from the Alexandria database"}, "ground_state": {"method": "r²SCAN+rVV10", "program": "dft", "energy_above_hull_meV_per_atom": 47, "magnetic_order": "none"}, "notes_on_the_results": {"notes": ["The bands are r²SCAN's, corrected by a fit to HSE06's own levels at 48 k-points. Near the edges the fit misses a point that is left out of it by about 1 meV, on average.", "The bands have a gap of 0.55 eV, against a gap of 0.40 eV in r²SCAN with spin–orbit coupling.", "Within 0.3 eV of their top, the valence bands have maxima at Γ (one valley), at a point near k = (0.27, 0, 0.96) (6 valleys, in one spin–orbit branch, 0.11 eV lower) and at a point near k = (0.27, 0, 0.96) (6 valleys, in one spin–orbit branch, 0.16 eV lower). Here k is in the reciprocal axes of the conventional cell. Valleys with a barrier of under 15 meV between them count as one. Where the coupling parts the spins, a valley that is named for a point may lie beside it. Where two bands cross, the interpolation can make the crossing look like a valley.", "The sums count the calculated bands' states within 1.2 eV of the band edges, with BoltzTraP2's limit on the Fermi function's argument (fd._FD_XMAX) set to 60. For the second set, our script finds the mean squared velocity at each energy in bins of 0.005 meV, on up to eight randomly shifted k-meshes.", "BoltzTraP2 interpolated the bands from 1,559 k-points that symmetry leaves distinct, and misses further points near the edges by about 1 meV. The crystal's lattice planes lie up to 9.5 Å apart, so each k-point near a band edge was put on a line of 16 across the zone, at right angles to those planes. As a check, the sums were repeated with lines of half as many, and with a Fourier series that is smoother from one line to the next, each time with other random shifts. That changes the given tables of Seebeck coefficients and conductivities by 3% or less, with a coefficient's size taken as at least 86 μV/K and at most 500. Any that it changes by over 5%, or doesn't give, is null, as is an axis's coefficient wherever its conductivity is. So is any mass or power factor that rests on one, or itself changes by over 10%, or whose best doping isn't settled.", "The undoped crystal's own electrons and holes change the coefficient by 10 μV/K or more up to 10¹⁸ per cm³ at 600 K and up to 10¹⁹ at 900 K, and the second set's often at heavier doping and lower temperature too. Those values hang on the gap, and on giving electrons and holes the same relaxation time.", "The highest power factor is sought among the dopings of 10¹⁷ to 10²¹ per cm³ that give the coefficient the carriers' own sign, and leave the Fermi level within 0.5 eV of the gap. At 300 K its coefficient is under 100 μV/K in size, so the carriers' own conduction of heat would leave a poor thermoelectric.", "The remaining notes are on the crystal's structure and ground state.", "Another structure of this formula, one from OQMD in space group R-3m, lies 23 meV per atom below the crystal."]}, "run_times": {"this_property": ["r²SCAN single point, 2 runs (5 atoms): 6 s (100 k-points) and 9 s (392 k-points) on 4 vCPUs (AMD EPYC).", "r²SCAN single point with band energies, 2 runs (5 atoms, 242 k-points): 9 s (bands at 14 k-points) and 16 s (bands at 104 k-points) on 4 vCPUs (AMD EPYC).", "r²SCAN+SOC single point with band energies, 3 runs (5 atoms, 169 k-points): from 10 s (bands at 48 k-points) to 19 s (bands at 131 k-points) on 16 vCPUs (AMD EPYC), summing to 48 s.", "r²SCAN+SOC single point with band energies, 3 runs (5 atoms, 169 k-points): from 14 s (bands at 9 k-points) to 17 s (bands at 8 k-points) on 4 vCPUs (AMD EPYC), summing to 46 s.", "Gaussian-process model of a hybrid's correction to the bands, 3 runs: 1 to 2 s each on 4 vCPUs (Intel Xeon), summing to 4 s.", "HSE06+SOC single point with band energies, 2 runs (5 atoms, 49 k-points, light settings): 1.7 min (bands at 18 k-points) and 1.9 min (bands at 22 k-points) on 16 vCPUs (AMD EPYC).", "r²SCAN+SOC single point with band energies, 7 runs (5 atoms, 169 k-points): from 56 s to 91 s (both of those: bands at 186 k-points) on 16 vCPUs (Intel Xeon), summing to 9.2 min.", "BoltzTraP2, band interpolation and Boltzmann transport, 3 runs (5 atoms, 8 bands): from 55 s to 1.9 min (both of those: 1,559 irreducible k-points) on 4 vCPUs (AMD EPYC), summing to 3.8 min.", "BoltzTraP2, band interpolation and search for valleys (5 atoms, 8 bands, 260 irreducible k-points): 20 s on 4 vCPUs (AMD EPYC).", "Together these used 4.0 vCPU-hours."]}}